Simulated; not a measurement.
{"formula": "Sc11Ga4Al9", "space_group": "Cmmm", "property": "plasma frequency and Fermi velocity", "method": {"name": "r²SCAN", "program": "The DFT code and BoltzTraP2 26.3.1", "known_error": "In our tests on 28 metals, its plasma frequencies missed the measured ones by 13% in the median and were mostly too high, most of all in the magnets Fe and FeSn, at 1.7 and 2.6 times the measured."}, "notes": ["BoltzTraP2 interpolated the bands from 1419 irreducible k-points. The sums over the Fermi surface are at 300 K, without spin–orbit coupling. The plasma frequency is Drude's, unscreened. All electrons are taken to have one mean free path λ, which isn't calculated. Correlations that make electrons heavier are left out.", "These are the figures of the magnetic order that is given, and can change much with that order."], "caution": "The crystal's structure or ground state is in some doubt; see the notes after the results.", "structure": {"cell": {"a": 13.342, "b": 20.422, "c": 3.333}, "sites": [["Sc", "2a", 0, 0, 0], ["Sc", "4g", 0.2969, 0, 0], ["Sc", "4i", 0, 0.1632, 0], ["Sc", "4i", 0, 0.3706, 0], ["Sc", "8p", 0.2282, 0.1783, 0], ["Ga", "8q", 0.1579, 0.3984, 0.5], ["Al", "2c", 0.5, 0, 0.5], ["Al", "8q", 0.1036, 0.2682, 0.5], ["Al", "8q", 0.1412, 0.0736, 0.5]], "relaxed_in": "r²SCAN", "starting_structure": "a calculated one from the Alexandria database"}, "values": {"plasma_frequency_eV": 2.08, "rms_fermi_velocity_1e5_m_per_s": 2.96, "resistivity_times_mean_free_path_1e-16_ohm_m2": 39.4, "lowest_plasma_frequency_eV": 1.2, "highest_plasma_frequency_eV": 3.11, "resistivity_times_mean_free_path_along_best_axis_1e-16_ohm_m2": 20.6, "resistivity_times_mean_free_path_along_worst_axis_1e-16_ohm_m2": 88.8}, "ground_state": {"method": "r²SCAN", "program": "dft", "energy_above_hull_meV_per_atom": 57, "magnetic_order": "antiferromagnetic"}, "notes_on_the_results": {"notes": ["The plasma frequency is 3.11 eV along c, 1.37 along a and 1.20 along b, with a root mean square of 2.08. On their own k-mesh, these sums have 0.36 states per eV and atom at the Fermi level.", "The resistivity times λ is 20.6 × 10⁻¹⁶ Ω m² along c, 61.0 along a and 88.8 along b, with a harmonic mean of 39.4.", "The remaining notes are on the crystal's structure and ground state.", "DFT often gives a metal weak moments that the real one lacks, so this one's may not be real."]}, "run_times": {"this_property": ["r²SCAN single point with band energies, 12 runs (24 atoms, 192 k-points, spin-polarised): from 1.9 min (bands at 96 k-points) to 4.3 min (bands at 473 k-points) on 16 vCPUs, summing to 37 min.", "BoltzTraP2, band interpolation and Boltzmann transport, 5 runs (24 atoms, 26 bands): from 4 s (36 irreducible k-points) to 17 s (1,419 irreducible k-points) on 4 vCPUs (Intel Xeon), summing to 39 s.", "Together these used 9.9 vCPU-hours."]}}